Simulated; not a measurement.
{"film": "Rh", "face": "Rh(111)", "precursor": "Rh(C2H4)2(acac)", "co_reactants": ["SiH4"], "abbreviations": {"Hacac": "acetylacetone (enol), C5H8O2", "acac": "acetylacetonate, C5H7O2"}, "about": "A calculated cycle of thermal atomic layer deposition (ALD), in growth on one face of the film itself, so it says nothing of nucleation on another material. Its values are calculated, and use a measurement only where they say so. The precursor and the process may never have been tried, and volatility wasn't calculated. * marks an adsorbed species, (g) a gas and (s) a solid. Formulas show which atoms are joined, and no multiple bonds.", "caveat": "In rev-vdW-DF2's tests of this slab with Cl, CO and an adatom, a finer k-mesh than the energies' moved an energy of adsorption by up to 0.01 eV (0.6%), a wider cell (where the site was the same) by 0.04 eV (2.1%), and more held layers by 0.06 eV (3.0%), where the percentages are of those energies' mean size. The clean slab has no moment in rev-vdW-DF2, but r²SCAN+rVV10 has a magnetic state that is 3 meV an atom lower, which isn't used.", "series": ["Thermal ALD on Rh(111) with SiH4, in which the metal's precursor changes", "Thermal ALD on Rh(111) from Rh(C2H4)2(acac), in which the co-reactant changes", "Thermal ALD from Rh(C2H4)2(acac) and SiH4, in which the film or its face changes"], "conditions": "Rh(C2H4)2(acac) at 10 Pa for 2 s, then SiH4 at 100 Pa for 10 s, each followed by 5 s in vacuum.", "method": {"slab": "The slab was cut from the crystal at rev-vdW-DF2's lattice (a = 3.811 Å), and is 6.6 Å thick, with its lowest 50% of atoms held.", "dft": "Plane-wave PAW DFT in our DFT code. Each adsorbed fragment and each step was calculated alone on a slab about 11 to 14 Å wide. Learned potentials proposed poses and paths, and rev-vdW-DF2 gave the structures and the adsorbates' harmonic vibrations. r²SCAN+rVV10, optB88-vdW and RPBE are single points on those. optB88-vdW is close kin to rev-vdW-DF2, so their agreement shows little. RPBE has no dispersion, and can leave a molecule unbound on those structures, which acts as a false barrier to its landing, so its kinetics means little for bulky precursors.", "network": "The steps were listed by rule: the loss of each ligand, the scissions of small fragments, chosen transfers of H and of ligands, and the ways to volatile products. A step outside that list may be faster. A metal complex or silane that any of our cycles doses is taken only in the pose in which it lands, even where a step makes it on the face. Some have a form that is lower by 0.2 to about 2 eV, so such a step can be far too slow. A larger ligand breaks down only by the one or two routes that a rough search with the learned potential PET-MAD found easiest, and takes H in one order. That choice matters: for one Ru precursor, adding other cycles' carbon fragments cut the growth 7 to 600 times, and the precursor's own deposition thousands of times.", "rates": "Harmonic transition-state theory, on the adsorbates' own modes less a saddle's lowest, with those under 50 cm⁻¹ raised to that, and ideal gases with their full entropy. There's no tunnelling, and equivalent paths count once. Diffusion and a molecule's landing in its adsorbed state are assumed to have no barrier. An atom joins or leaves a solid, with no barrier, as a bare adatom. On a flat face a lone one usually lies well above the solid, so the last ligand may leave more easily at a real step or island. A metal atom can also do so with one of the face's O, as at a kink, and in a further run with one halogen. Either can give etching, which may or may not be real. Where DFT's layers of a compound film's own elements, or of Al or Zn, gather into islands, atoms also pass straight between those and the solids, which can speed etching as well as growth, though a step's values are a lone adatom's. Other atoms first have to leave theirs.", "simulation": "Our own mean-field rate equations, with 15 sites a nm² and nothing fitted to measurements, ran from the clean face for up to 100 cycles. Residues can go on building up for thousands, so even a growth that isn't marked as still changing may later fall, or stop. By-products never return, one with a metal, Si or B but no C or H leaves no faster than its vapour pressure in that functional allows (where it isn't also a reactant, and the calculated solids and 100 Pa of O2 can make it up; RPBE's is often many powers of ten above the others', and can give false etching), and the face keeps its structure. In a cycle, residues stay on top and block the face, and a solid that their chemical potentials favour is only noted. The precursor was also run by itself, on the steps that all its cycles on this face share, and once more with its metal's carbides, nitrides, oxides and phosphides free to grow and one atomic layer of the film within reach. Any carbon of its own can also become graphite, with no barrier, in a third such run, and in no other. In those three its own O, and its N except on a nitride, are crowded as its other fragments are. No other solid has a surface of its own, so the model can miss the growth of an oxide that ends a real window. The cycles ended sooner only where they repeated exactly, or were very slow to integrate. Any others are marked as still changing if their deposit varied by over 5% plus 0.005 atoms a nm² in the last 30, unless they swing. A swing's mean can depend on the time steps. Si or B that nothing takes up stays adsorbed, so its dose limits itself by assumption. Bare foreign adatoms that are under 1e-20 a site name no solid, unless the face also holds islands of them, or bare carbon chains.", "crowding": "A fragment's binding weakens as in DFT's layers of it, or of one with the same two or more atoms other than H, and steeply beyond the densest, which a small cell can make too sharp for a large ligand. Any other, and NH3, is raised by the layer's spreading pressure times its van der Waals footprint, and if it's volatile by at most its binding. Any attraction in DFT's layers is left out, unless single atoms gather into islands. A gas with a calculated vapour pressure counts as volatile above 1e-4 Pa, a sharp switch that can itself start or stop the growth. Only this cycle's own layers lend their curves, so another cycle on this face may crowd the same fragment differently. A molecule that may lie on top of the layer takes almost no room, so one that evaporates slowly can pile up past a layer. A metal complex's saddle is raised as its reactants are, and any other by the mean of its two sides. There are no hydrogen bonds between unlike species, so NH3 and H2O are hindered too much. In 5678 of our rev-vdW-DF2 calculations of a fragment or a saddle in a layer of another, made after this rule was chosen, the mean rise was 0.52 eV, and 0.80 eV by this rule, whose mean error was 0.50 eV (77% of the rises' mean size). 40% of those layers were of O, CO, Cl or F, and 75% on pure metals. A full layer can jam, since a step's products need their whole size in it, which can give a false lack of growth. Growth can be very sensitive to those sizes: making one residue 7% smaller cut one cycle's a hundredfold, and giving fragments that differ only in H their own sizes, in place of one, moved some onsets by over 200 K, in several functionals alike. The model also assumes that H crowds only H, that bare metal atoms crowd only each other, that a co-reactant's own O, N, halogen, Si, B, Al or Zn species crowd only each other (but for O beside a halide or oxide precursor), and that all the rest crowd each other. In DFT's layers those groups do crowd each other. The assumption stands in for a real layer's defects and for reactions on top of it, so the groups' amounts can add up to more than a real face holds. One further run has a single group. Where a layer was calculated in two cells, and its lone fragment binds more strongly in the wider one than in the narrower, that gain is left out, as is any smaller repulsion."}, "checks_against_measurements": ["This model missed our pass mark against published processes (70% of each outcome right, and temperatures within 50 K, better than guessing their median and 75% in order). So did an earlier version, whose cases guided its changes. It ran at its own doses, on flat faces, and is fitted to no case, but wasn't built blind to any. Growth counted, self-limited or not, at any temperature that the paper tried, unless one foreign solid stayed favoured. The figures are rev-vdW-DF2's. Its new cases are too few for a pass. Of 6 processes that grew the metal, it grew it in 3, but all of those are just old cases with one more dose. In 6 that grew an oxide or a nitride, it grew no metal, but nothing else either. For 7 precursors, its temperatures of decomposition were a mean 219 K from the published ones (42% of the absolute temperature; +162 K with its sign), or 120 K (23%; +40 K) if their carbon can become graphite, against 85 K for guessing their median. Many of the published ones are only upper bounds, and one is disputed. On the old cases, which are no test of the changes, it grew the metal in 19 of the 24 that did (RPBE in 4, and rev-vdW-DF2 in 2 if every adsorbate crowds every other), and wrongly in 3 of the 11 that didn't. It was off by 78 K (16%; +58 K) in 18 lowest reported temperatures of growth, against 47 K for guessing, and by 267 K (50%; +255 K) in 8 of decomposition, or 126 K (24%; +37 K) with graphite, against 86 K. Temperatures outside 50 to 650 °C count as those ends, and without graphite 9 of the 15 precursors didn't decompose below 650 °C. Most of the processes that grew the metal burn the ligands of Ru, Rh or Ir, and none confirms the model's growth from a chloride, or of a silicide or an aluminide.", "Against the tabulated enthalpies of 26 whole reactions of 12 precursors (halides, carbonyls and RuO₄), for each molecule of precursor, the mean absolute error was 1.57 eV (47% of the mean size) in rev-vdW-DF2, 1.59 (47%) in r²SCAN+rVV10, 1.94 (57%) in optB88-vdW and 1.76 (52%) in RPBE. Every one was too far uphill in every method, so the methods' spread doesn't show this error. VASP repeated three of them in all but RPBE, and was a further 0.05 to 0.36 eV uphill (2% to 13% of the error). In rev-vdW-DF2, 93 differences between them of over 0.3 eV (5.1 on average) were 15% off, and 95% had the right sign. So rev-vdW-DF2 missed our pass mark (0.5 eV and 15%). For 3 that burn two precursors' ligands, the mean absolute error was 5.53 eV (8.9% of the mean size) in rev-vdW-DF2, 4.46 (7.1%) in r²SCAN+rVV10, 5.67 (9.1%) in optB88-vdW and 4.88 (7.8%) in RPBE. So rev-vdW-DF2 missed our pass mark (the same).", "Against 15 barriers of small molecules on Ru, Rh, Ir and NiAl, derived from measurements (three are those of functionals that match molecular beams, one of them RPBE), the mean absolute error was 0.41 eV (46% of the mean size) in rev-vdW-DF2, 0.50 (55%) in r²SCAN+rVV10, 0.35 (39%) in optB88-vdW and 0.16 (18%) in RPBE. On average rev-vdW-DF2 put the 7 from the gas 0.56 eV (77%) too low, the 5 splittings on the surface 0.29 eV (31%) too low and the 3 recombinations 0.28 eV (22%) too high. In rev-vdW-DF2, 29 differences between them of over 0.2 eV (0.87 on average) were 58% off, and 86% had the right sign. So rev-vdW-DF2 missed our pass mark (0.2 eV and 25%, with differences under 50% off and 85% right in sign). RPBE met it. Trends between faces are barely tested. No measured case had a halogen, a precursor or a large ligand, or was on Mo or a silicide.", "Against 9 binding energies of H, O and small molecules on Ru, Rh and Ir, derived from measurements, the mean absolute error was 0.33 eV (29% of the mean size) in rev-vdW-DF2, 0.49 (43%) in r²SCAN+rVV10, 0.33 (29%) in optB88-vdW and 0.29 (25%) in RPBE. In rev-vdW-DF2, all of them were too strong. RPBE's error is mostly that of NH₃ and two alkanes, which it binds too weakly or not at all. In rev-vdW-DF2, 7 differences between them of over 0.2 eV (0.61 on average) were 25% off, and 100% had the right sign. So rev-vdW-DF2 missed our pass mark (0.2 eV and 25%, with differences under 50% off and 85% right in sign). Trends between faces are barely tested. No measured case had a halogen, a precursor or a large ligand, or was on Mo or a compound."], "this_network": {"fragments": 63, "steps": {"with a saddle": 84, "with no saddle on their lowest proposed path": 3, "with an estimated top": 3, "dropped, since a fragment of theirs falls apart by itself": 1}, "layers": 14}, "how_steps_are_given": "Each functional's list is the reaction energy and the barrier (electronic, in eV), and log10 of the rate constant per second at 200, 300 and 400 °C. All are for the bare face, and count from reactants that lie apart, so crowding changes them. A rate is the constant times each reactant's coverage, and a landing's is for one site at its dose's pressure. The bonds and the prefactor are rev-vdW-DF2's, and the prefactor goes with the electronic barrier at 300 °C. The lists of fastest steps rank only scissions, chosen transfers and desorption, and not additions or most other reverse steps, which may be faster.", "cycle": {"simulation": "rev-vdW-DF2's at 400 °C", "outcome": "no growth of Rh, with solid Si favoured", "route": "A closed route for one unit of film, which doesn't run at any useful rate. It's pieced together from the commonest steps in any of that simulation's cycles, with a preference for taking up a co-reactant and for ordinary by-products. On balance this route takes up no SiH4.", "net": {"reaction": "Rh(C2H4)2(acac)(g) → Rh(s) + CH2CO(g) + 2 C2H4(g) + C2H2(g) + CO(g) + 3/2 H2(g)", "electronic energy, and free energy at 200, 300 and 400 °C with each gas at 1 bar, in eV": {"rev-vdW-DF2": [5.74, 1.05, 0.22, -0.61], "r²SCAN+rVV10": [6.36, 1.67, 0.84, 0.01], "optB88-vdW": [5.63, 0.95, 0.11, -0.72], "RPBE": [4.78, 0.1, -0.73, -1.56]}, "agreement": "The functionals disagree on the sign at 300 °C, where they differ by up to 1.57 eV, or 331% of its mean size.", "by_other_methods": {"about": "Enthalpy at 298 K, partly from measurement. The gases and the solid's free atoms are in each method, in Gaussians, with rev-vdW-DF2's vibrations. The atoms condense by their elements' measured enthalpies of sublimation (CRC Handbook, 2000), and a compound forms from its elements in rev-vdW-DF2. It has no spin–orbit coupling, whose lowering of a heavy atom would put deposition further downhill. No rate or simulation uses it. Against the tabulated enthalpies of 12 reductions of gaseous halides and oxides by H₂, the mean absolute error was 0.46 eV (20% of the mean size) in ωB97M-V, 0.55 (23%) in ωB97M(2) and 0.35 (15%) in CCSD(T). So ωB97M-V missed our pass mark (0.5 eV and 15%). On the 26 reactions by which the slabs' methods were checked, the mean absolute error was 0.72 eV (21% of the mean size) in ωB97M-V, 0.85 (25%) in ωB97M(2) and 0.32 (9.4%) in CCSD(T). On the 3 that burn ligands, the mean absolute error was 1.68 eV (2.7% of the mean size) in ωB97M-V, 1.68 (2.7%) in ωB97M(2) and 0.32 (2.1%) in CCSD(T) (on the 1 that gave a value). No scored case had Rh or Ir.", "enthalpy_at_25_°C_eV": {"CCSD(T)": 4.43, "ωB97M-V": 4.22, "ωB97M(2)": 4.71}}}, "doses": [{"dose": "Rh(C2H4)2(acac)", "sum": "Rh(C2H4)2(acac)(g) → Rh(s) + CH2CO(g) + 2 C2H4(g) + C2H2(g) + CO(g) + 3/2 H2(g)", "steps": [{"step": "Rh(C2H4)2(acac)(g) → Rh(C2H4)2(acac)*", "rev-vdW-DF2": [-2.46, 0.0, 3.7, 3.7, 3.6], "r²SCAN+rVV10": [-3.12, 0.0, 3.7, 3.7, 3.6], "optB88-vdW": [-2.48, 0.0, 3.7, 3.7, 3.6], "RPBE": [0.47, 0.47, -8.3, -7.4, -6.8]}, {"step": "Rh(C2H4)2(acac)* → Rh(CH3C(O)CHC(CH2)O)(C2H4)2* + H*", "rev-vdW-DF2": [-0.34, 0.45, 9.5, 10.1, 10.5], "r²SCAN+rVV10": [-0.42, 0.39, 10.1, 10.6, 10.9], "optB88-vdW": [-0.22, 0.54, 8.4, 9.2, 9.8], "RPBE": [-0.2, 0.55, 8.3, 9.1, 9.7], "bonds_at_the_saddle": "C–H 1.40 Å", "log10_prefactor": 14.0}, {"step": "Rh(CH3C(O)CHC(CH2)O)(C2H4)2* → Rh(C2H4)2* + CH3C(O)CHC(CH2)O*", "rev-vdW-DF2": [0.05, 0.43, 9.0, 9.8, 10.4], "r²SCAN+rVV10": [0.03, 0.37, 9.6, 10.3, 10.8], "optB88-vdW": [0.04, 0.36, 9.7, 10.4, 10.9], "RPBE": [-0.23, 0.31, 10.2, 10.8, 11.2], "bonds_at_the_saddle": "Rh–O 2.47 Å", "log10_prefactor": 13.6}, {"step": "CH3C(O)CHC(CH2)O* → CH2C(O)CHC(CH2)O* + H*", "rev-vdW-DF2": [-0.4, 0.26, 10.7, 10.9, 11.1], "r²SCAN+rVV10": [-0.52, 0.2, 11.3, 11.4, 11.6], "optB88-vdW": [-0.29, 0.39, 9.3, 9.8, 10.2], "RPBE": [-0.12, 0.52, 7.9, 8.7, 9.2], "bonds_at_the_saddle": "C–H 1.44 Å", "log10_prefactor": 13.2}, {"step": "CH2C(O)CHC(CH2)O* → CH2C(O)CHC(CH)O* + H*", "rev-vdW-DF2": [0.54, 1.13, 3.2, 5.1, 6.4], "r²SCAN+rVV10": [0.63, 1.24, 2.0, 4.1, 5.5], "optB88-vdW": [0.62, 1.2, 2.4, 4.4, 5.8], "RPBE": [0.38, 0.99, 4.7, 6.3, 7.4], "bonds_at_the_saddle": "C–H 1.58 Å", "log10_prefactor": 15.0}, {"step": "CH2C(O)CHC(CH)O* → CH2C(O)CHCO* + CH*", "rev-vdW-DF2": [-0.68, 0.52, 7.8, 8.7, 9.4], "r²SCAN+rVV10": [-0.86, 0.52, 7.8, 8.7, 9.4], "optB88-vdW": [-0.59, 0.6, 7.0, 8.1, 8.8], "RPBE": [-0.45, 0.65, 6.4, 7.6, 8.4], "bonds_at_the_saddle": "C–C 1.82 Å", "log10_prefactor": 13.3}, {"step": "Rh(C2H4)2* → Rh(C2H4)* + C2H4*", "rev-vdW-DF2": [-0.11, 0.09, 11.3, 11.4, 11.5], "r²SCAN+rVV10": [-0.08, 0.11, 11.2, 11.4, 11.5], "optB88-vdW": [-0.11, 0.11, 11.2, 11.3, 11.4], "RPBE": [-0.23, 0.16, 10.7, 10.9, 11.1], "bonds_at_the_saddle": "Rh–C 2.60 Å", "log10_prefactor": 12.3}, {"step": "CH2C(O)CHCO* → CH2C(CH)O* + CO*", "rev-vdW-DF2": [-0.26, 0.82, 5.4, 6.9, 7.9], "r²SCAN+rVV10": [-0.28, 0.91, 4.4, 6.1, 7.3], "optB88-vdW": [-0.23, 0.81, 5.5, 7.0, 8.0], "RPBE": [-0.44, 0.6, 7.7, 8.8, 9.6], "bonds_at_the_saddle": "C–C 1.83 Å", "log10_prefactor": 14.1}, {"step": "CH2C(CH)O* → CH2C(C)O* + H*", "rev-vdW-DF2": [-0.1, 0.45, 10.3, 10.9, 11.4], "r²SCAN+rVV10": [-0.17, 0.56, 9.1, 10.0, 10.6], "optB88-vdW": [-0.02, 0.47, 10.1, 10.8, 11.3], "RPBE": [-0.04, 0.23, 12.6, 12.9, 13.1], "bonds_at_the_saddle": "C–H 1.55 Å", "log10_prefactor": 14.9}, {"step": "CH2C(C)O* → CH2CO* + C*", "rev-vdW-DF2": [-0.29, 0.55, 8.4, 9.3, 10.0], "r²SCAN+rVV10": [-0.39, 0.65, 7.3, 8.5, 9.3], "optB88-vdW": [-0.27, 0.54, 8.5, 9.4, 10.1], "RPBE": [-0.27, 0.39, 10.1, 10.8, 11.2], "bonds_at_the_saddle": "C–C 1.99 Å", "log10_prefactor": 14.2}, {"step": "Rh(C2H4)* → Rh* + C2H4*", "rev-vdW-DF2": [0.35, 0.52, 6.8, 7.7, 8.4], "r²SCAN+rVV10": [0.32, 0.46, 7.4, 8.2, 8.8], "optB88-vdW": [0.35, 0.52, 6.7, 7.7, 8.3], "RPBE": [0.61, 0.83, 3.4, 4.9, 6.0], "bonds_at_the_saddle": "Rh–C 2.78 Å", "log10_prefactor": 12.3}, {"step": "CH2CO* → CH2CO(g)", "rev-vdW-DF2": [1.78, 1.78, -0.5, 2.7, 4.9], "r²SCAN+rVV10": [2.08, 2.08, -3.7, 0.0, 2.6], "optB88-vdW": [1.71, 1.71, 0.2, 3.3, 5.4], "RPBE": [0.81, 0.81, 9.8, 11.2, 12.1], "log10_prefactor": 18.3}, {"step": "C2H4* → C2H4(g)", "times": "2", "rev-vdW-DF2": [1.26, 1.26, 3.3, 5.4, 6.9], "r²SCAN+rVV10": [1.49, 1.49, 0.7, 3.3, 5.1], "optB88-vdW": [1.23, 1.23, 3.6, 5.7, 7.2], "RPBE": [0.51, 0.51, 11.2, 12.0, 12.5], "log10_prefactor": 16.5}, {"step": "CO* → CO(g)", "rev-vdW-DF2": [2.1, 2.1, -5.7, -1.9, 0.7], "r²SCAN+rVV10": [2.3, 2.3, -7.8, -3.7, -0.8], "optB88-vdW": [2.0, 2.0, -4.6, -1.0, 1.5], "RPBE": [1.58, 1.58, -0.2, 2.7, 4.6], "log10_prefactor": 16.6}, {"step": "C* + H* → CH*", "rev-vdW-DF2": [-0.28, 0.74, 5.5, 6.9, 7.8], "r²SCAN+rVV10": [-0.17, 0.82, 4.7, 6.2, 7.3], "optB88-vdW": [-0.35, 0.74, 5.5, 6.9, 7.9], "RPBE": [-0.37, 0.73, 5.6, 7.0, 8.0], "bonds_at_the_saddle": "C–H 1.61 Å", "log10_prefactor": 13.4}, {"step": "2 CH* → C2H2*", "rev-vdW-DF2": [0.46, 1.14, 0.6, 2.8, 4.3], "r²SCAN+rVV10": [0.57, 1.21, -0.1, 2.1, 3.7], "optB88-vdW": [0.4, 1.13, 0.7, 2.9, 4.4], "RPBE": [0.4, 1.13, 0.8, 2.9, 4.4], "bonds_at_the_saddle": "C–C 2.31 Å", "log10_prefactor": 12.8}, {"step": "C2H2* → C2H2(g)", "rev-vdW-DF2": [2.86, 2.86, -13.0, -7.8, -4.2], "r²SCAN+rVV10": [3.15, 3.15, -16.1, -10.4, -6.4], "optB88-vdW": [2.71, 2.71, -11.5, -6.6, -3.1], "RPBE": [2.1, 2.1, -5.0, -1.2, 1.5], "log10_prefactor": 17.3}, {"step": "2 H* → H2*, with no saddle by assumption", "times": "3/2", "note": "Many starts of H2* fell apart as they relaxed on the learned potential PET-MAD, so the simulation lets it split and rejoin with no saddle, beside any path that has one. DFT didn't test that.", "reaction_energy_eV": {"rev-vdW-DF2": 0.57, "r²SCAN+rVV10": 0.62, "optB88-vdW": 0.53, "RPBE": 0.53}}, {"step": "H2* → H2(g)", "times": "3/2", "rev-vdW-DF2": [0.47, 0.47, 9.4, 10.2, 10.7], "r²SCAN+rVV10": [0.65, 0.65, 7.4, 8.6, 9.3], "optB88-vdW": [0.39, 0.39, 10.3, 10.9, 11.3], "RPBE": [0.22, 0.22, 12.0, 12.3, 12.6], "log10_prefactor": 14.3}, {"step": "Rh* → Rh(s)", "reaction_energy_eV": {"rev-vdW-DF2": -1.55, "r²SCAN+rVV10": -1.62, "optB88-vdW": -1.47, "RPBE": -1.36}}]}]}, "competing_reactions": {"fastest_steps_of_each_reactant_and_ligand": {"Rh(C2H4)2(acac)*": [{"step": "Rh(C2H4)2(acac)* → Rh(CH3C(O)CHC(CH2)O)(C2H4)2* + H*", "values": "as above"}, {"step": "Rh(C2H4)2(acac)* → Rh(C2H4)(acac)* + C2H4*", "note": "Its top is the highest of several saddles.", "rev-vdW-DF2": [-0.13, 0.38, 9.3, 10.0, 10.4], "r²SCAN+rVV10": [-0.14, 0.44, 8.7, 9.4, 10.0], "optB88-vdW": [-0.09, 0.43, 8.8, 9.6, 10.1], "RPBE": [-0.2, 0.51, 8.0, 8.9, 9.5], "bonds_at_the_saddle": "Rh–C 2.12 Å", "log10_prefactor": 13.3}, {"step": "Rh(C2H4)2(acac)* → Rh(C2H4)2* + acac*", "rev-vdW-DF2": [0.0, 0.45, 9.1, 9.9, 10.5], "r²SCAN+rVV10": [0.02, 0.56, 7.9, 8.9, 9.7], "optB88-vdW": [0.07, 0.45, 9.0, 9.9, 10.5], "RPBE": [-0.17, 0.38, 9.8, 10.5, 11.0], "bonds_at_the_saddle": "Rh–O 2.90 Å", "log10_prefactor": 13.9}, {"step": "Rh(C2H4)2(acac)* → Rh(C2H4)2(acac)(g)", "rev-vdW-DF2": [2.46, 2.46, -6.2, -1.6, 1.6], "r²SCAN+rVV10": [3.12, 3.12, -13.2, -7.4, -3.3], "optB88-vdW": [2.48, 2.48, -6.4, -1.8, 1.4], "RPBE": [-0.47, 0.0, 13.0, 13.1, 13.1], "log10_prefactor": 20.0}], "C2H4*": [{"step": "C2H4* → CH2CH* + H*", "rev-vdW-DF2": [-0.07, 0.45, 9.0, 9.5, 9.9], "r²SCAN+rVV10": [-0.17, 0.44, 9.0, 9.6, 10.0], "optB88-vdW": [0.08, 0.56, 7.8, 8.6, 9.1], "RPBE": [0.13, 0.62, 7.2, 8.1, 8.7], "bonds_at_the_saddle": "C–H 1.61 Å", "log10_prefactor": 13.5}, {"step": "C2H4* → C2H4(g)", "values": "as above"}, {"step": "C2H4* → 2 CH2*", "rev-vdW-DF2": [0.23, 1.23, 0.4, 2.6, 4.1], "r²SCAN+rVV10": [0.11, 1.25, 0.2, 2.4, 3.9], "optB88-vdW": [0.42, 1.32, -0.6, 1.7, 3.4], "RPBE": [0.47, 1.39, -1.3, 1.1, 2.8], "bonds_at_the_saddle": "C–C 1.97 Å", "log10_prefactor": 13.4}], "acac*": [{"step": "acac* → CH3C(O)CHC(CH2)O* + H*", "rev-vdW-DF2": [-0.29, 0.39, 10.5, 11.1, 11.4], "r²SCAN+rVV10": [-0.41, 0.32, 11.2, 11.6, 11.9], "optB88-vdW": [-0.25, 0.46, 9.8, 10.4, 10.9], "RPBE": [-0.26, 0.43, 10.1, 10.7, 11.2], "bonds_at_the_saddle": "C–H 1.42 Å", "log10_prefactor": 14.5}]}, "the_precursor_alone": {"about": "One dose and purge of the precursor on the clean face at 400 °C, in rev-vdW-DF2's simulation.", "gases_given_off_less_taken_up_per_nm2": {"H2(g)": 11, "CO(g)": 4.7, "C2H4(g)": 3.1, "Rh(C2H4)2(acac)(g)": -2.4, "C2H2(g)": 0.052, "CH2CO(g)": 0.022}, "left_on_each_nm2": {"C2*": 4.1, "C*": 1.8, "CHC*": 0.056}, "one_of_its_routes": "Rh(C2H4)2(acac)(g) → Rh(s) + 2 C2H4(g) + 2 CO(g) + 7/2 H2(g) + 3/2 C2*", "steps": [{"step": "Rh(C2H4)2(acac)(g) → Rh(C2H4)2(acac)*", "values": "as above"}, {"step": "Rh(C2H4)2(acac)* → Rh(C2H4)2* + acac*", "values": "as above"}, {"step": "acac* → CH3C(O)CHC(CH2)O* + H*", "values": "as above"}, {"step": "CH3C(O)CHC(CH2)O* → CH2C(O)CHC(CH2)O* + H*", "values": "as above"}, {"step": "CH2C(O)CHC(CH2)O* → CH2C(O)CHC(CH)O* + H*", "values": "as above"}, {"step": "CH2C(O)CHC(CH)O* → CH2C(O)CHCO* + CH*", "values": "as above"}, {"step": "Rh(C2H4)2* → Rh(C2H4)* + C2H4*", "values": "as above"}, {"step": "CH2C(O)CHCO* → CH2C(CH)O* + CO*", "values": "as above"}, {"step": "CH2C(CH)O* → CH2C(C)O* + H*", "values": "as above"}, {"step": "CH2C(C)O* → CH2CO* + C*", "values": "as above"}, {"step": "Rh(C2H4)* → Rh* + C2H4*", "values": "as above"}, {"step": "CH2CO* → CHCO* + H*", "rev-vdW-DF2": [-0.17, 0.5, 9.6, 10.3, 10.8], "r²SCAN+rVV10": [-0.14, 0.56, 8.9, 9.7, 10.3], "optB88-vdW": [-0.12, 0.55, 9.0, 9.8, 10.4], "RPBE": [-0.26, 0.4, 10.6, 11.2, 11.6], "bonds_at_the_saddle": "C–H 1.54 Å", "log10_prefactor": 14.7}, {"step": "CHCO* → CO* + CH*", "rev-vdW-DF2": [-1.19, 0.24, 11.0, 11.4, 11.7], "r²SCAN+rVV10": [-1.33, 0.2, 11.4, 11.8, 12.0], "optB88-vdW": [-1.13, 0.32, 10.1, 10.7, 11.0], "RPBE": [-1.11, 0.31, 10.2, 10.8, 11.1], "bonds_at_the_saddle": "C–C 1.59 Å", "log10_prefactor": 13.5}, {"step": "C2H4* → C2H4(g)", "times": "2", "values": "as above"}, {"step": "CO* → CO(g)", "times": "2", "values": "as above"}, {"step": "CH* → C* + H*", "times": "1/2", "rev-vdW-DF2": [0.28, 1.03, 3.5, 5.2, 6.4], "r²SCAN+rVV10": [0.17, 0.98, 3.9, 5.6, 6.8], "optB88-vdW": [0.35, 1.09, 2.8, 4.6, 5.9], "RPBE": [0.37, 1.1, 2.7, 4.5, 5.9], "bonds_at_the_saddle": "C–H 1.61 Å", "log10_prefactor": 14.2}, {"step": "CH* + C* → CHC*", "times": "3/2", "rev-vdW-DF2": [0.45, 1.33, -1.1, 1.3, 3.1], "r²SCAN+rVV10": [0.57, 1.42, -2.1, 0.5, 2.4], "optB88-vdW": [0.45, 1.31, -1.0, 1.5, 3.2], "RPBE": [0.42, 1.3, -0.8, 1.6, 3.3], "bonds_at_the_saddle": "C–C 2.29 Å", "log10_prefactor": 13.0}, {"step": "CHC* → C2* + H*", "times": "3/2", "rev-vdW-DF2": [0.56, 1.32, 0.6, 2.9, 4.5], "r²SCAN+rVV10": [0.49, 1.31, 0.7, 2.9, 4.5], "optB88-vdW": [0.6, 1.36, 0.2, 2.6, 4.2], "RPBE": [0.59, 1.35, 0.3, 2.6, 4.2], "bonds_at_the_saddle": "C–H 1.63 Å", "log10_prefactor": 14.5}, {"step": "2 H* → H2*, with no saddle by assumption", "times": "7/2", "values": "as above"}, {"step": "H2* → H2(g)", "times": "7/2", "values": "as above"}, {"step": "Rh* → Rh(s)", "values": "as above"}]}, "by_thermodynamics": {"about": "Each reactant's most favourable overall reaction by itself or with the film, whatever its rate, among the calculated solids and this network's gases, by rev-vdW-DF2's free energy at 300 °C.", "Rh(C2H4)2(acac)": {"reaction": "Rh(C2H4)2(acac)(g) → Rh(s) + 17/4 C(s) + CO2(g) + 15/4 CH4(g)", "electronic energy, and free energy at 200, 300 and 400 °C with each gas at 1 bar, in eV": {"rev-vdW-DF2": [-3.92, -6.36, -6.82, -7.26], "r²SCAN+rVV10": [-3.89, -6.33, -6.79, -7.23], "optB88-vdW": [-3.87, -6.32, -6.78, -7.22], "RPBE": [-3.81, -6.25, -6.71, -7.15]}, "agreement": "The functionals agree on the sign at 300 °C, where they differ by up to 0.11 eV, or 2% of its mean size."}, "SiH4": {"reaction": "2 Rh(s) + SiH4(g) → Rh2Si(s) + 2 H2(g)", "electronic energy, and free energy at 200, 300 and 400 °C with each gas at 1 bar, in eV": {"rev-vdW-DF2": [-2.31, -2.84, -2.94, -3.04], "r²SCAN+rVV10": [-2.44, -2.97, -3.07, -3.17], "optB88-vdW": [-2.1, -2.63, -2.73, -2.83], "RPBE": [-2.12, -2.65, -2.75, -2.85]}, "agreement": "The functionals agree on the sign at 300 °C, where they differ by up to 0.34 eV, or 12% of its mean size."}}, "decomposition_in_the_gas": {"method": "Single points in Gaussian bases in our DFT code, on PBE0-D3(BJ) structures, for the single steps that a search with the learned potential OrbMol-v2 found likeliest. Saddles have transition-state theory's rates, and bonds that break without one a ceiling, from rejoining at every collision. The rates are for 10 Pa of the vapour in 100 Pa of N2, and are forward ones alone, so less is lost where the products rejoin. Surfaces, chains and routes of several steps aren't counted, and can be far faster. Against 5 measured rates of silanes' and aluminium alkyls' eliminations at high pressure, the rates were off by a mean factor of 18.1 in ωB97M-V, 19.8 in PBE0-D3(BJ) and 86.0 in r²SCAN-D4. As free-energy barriers, in ωB97M-V, 8 differences between them of over 0.2 eV (0.68 on average) were 29% off, and 100% had the right sign. So ωB97M-V missed our pass mark (tenfold, with differences under 50% off and 85% right in sign). No transition metal's rate was checked, nor the slowing at low pressure. These rates aren't in the simulation.", "Rh(C2H4)2(acac)": {"fastest_at_400_°C": "Rh(C2H4)2(acac) → Rh(C2H4)(acac) + C2H4", "log10 of a ceiling on the calculated channels' forward rate per second at 200, 300 and 400 °C": {"ωB97M-V": [1.4, 4.4, 6.1], "PBE0-D3(BJ)": [0.0, 3.3, 5.5], "r²SCAN-D4": [-1.6, 2.0, 4.5], "ωB97M(2)": [-1.4, 2.2, 4.6], "CCSD(T)": [-1.0, 2.5, 4.9]}}, "SiH4": {"fastest_at_400_°C": "SiH4 → SiH2 + H2", "doubts": ["This molecule is one of the check's. At 837 °C and high pressure, ωB97M-V's rate for single molecules is 7.4 times too slow."], "log10 of the calculated channels' forward rate per second at 200, 300 and 400 °C": {"ωB97M-V": [-13.9, -9.4, -6.3], "PBE0-D3(BJ)": [-14.8, -10.2, -6.9], "r²SCAN-D4": [-15.2, -10.5, -7.2], "ωB97M(2)": [-14.9, -10.2, -7.0], "CCSD(T)": [-14.4, -9.8, -6.7]}}}}, "simulated_growth": {"about": "Simulated every 25 °C. Growth is the metal's atoms a nm² in the last cycle, and counts from 0.15. It's unlimited, as in chemical vapour deposition, if it's over 30 or if a dose of the precursor by itself still deposits over a quarter as much after 200 to 1,900 s of it, on the shared steps, which lack any traps or routes that this cycle's add. That deposit may then still be changing, by tenfold or more. What one reactant deposits otherwise is named at about that share, and etching is a net loss of the metal. Such rates assume an endless supply of gas. Self-limited growth needn't be saturated, since the cycle may clear the residues that stop a reactant by itself. A window is where growth is self-limited, the metal's share of the deposit is within 9 at.% of the film's, the precursor doesn't go on depositing with its residues, and no foreign solid is named. One is named only if it's favoured at the end of every dose (in unlimited growth, of the precursor's), among the elements and the incomplete set of compounds, nearly all binary, that were calculated. The face also has to hold over one atom a nm² of each of its foreign elements, even if only in whole ligands, so a solid may be favoured within a window too. Of several, the one that gains most for each of its atoms is named, though another may be more stable. All four functionals put every checked deposition from a halide, a carbonyl or RuO4 too far uphill, by about half of its enthalpy's mean size, so a lack of growth, or etching, may be false even where they agree.", "doubt": "The precursor's carbon has no sink in the model's main runs, so any that stays shuts the face, and limits the growth by assumption. A lack of deposition by the precursor alone, or a window's upper end, is therefore no sign that it's stable. In the other limit, if its carbon can also become graphite with no barrier, which may be too easy, the precursor alone first goes on depositing at 150 °C in rev-vdW-DF2. Only bare C atoms and chains become graphite, so any other fragments can jam the face, and delay that by over 100 K. Near or below the simulated amounts of CHC*, DFT's layers rebuild the face or react, so their saturation is unsure, and a real face may go on reacting.", "rev-vdW-DF2": {"outcomes": {"50 to 650 °C": "no growth of Rh, with solid Si favoured"}, "°C": [100, 150, 200, 250, 300, 350, 400], "Rh in a cycle": [0, 0, 0, 0, 0, 0, 0], "Rh from the precursor alone, with no sink for its carbon": [0, 0, 0, 0, 0, 0, 0], "Rh from the precursor alone, if its residues can form solids, and its carbon graphite, with no barrier": [0.028, 0.38, 3.2, 44, 410, 2700, 13000], "C left in broken ligands by its first dose": [14, 13, 10, 9.7, 10, 10, 10], "at_400_°C_where_the_cycles_give_no_growth": {"left_on_each_nm2": {"Si*": 17, "C2*": 5.4, "C*": 0.65}, "most_limiting_step": "Rh(C2H4)2(acac)* → Rh(CH3C(O)CHC(CH2)O)(C2H4)2* + H*, in the dose and purge of Rh(C2H4)2(acac). Its barrier on the bare face is 0.45 eV. Made ten times faster both ways, it raises the growth a few cycles later from 0.004 to 0.033, the most of 16 tried that pile up no residue. Over the last 20 of 200 more cycles the mean growth is 0.031 with that haste, and 0.0034 without."}}, "r²SCAN+rVV10": {"outcomes": {"50 to 75 °C": "no growth of Rh, with solid Rh3Si4 favoured", "100 to 650 °C": "no growth of Rh, with solid Si favoured"}, "°C": [100, 150, 200, 250, 300, 350, 400], "Rh in a cycle": [0, 0, 0, 0, 0, 0, 0.0053], "Rh from the precursor alone, with no sink for its carbon": [0, 0, 0, 0, 0, 0.0064, 0.0066], "Rh from the precursor alone, if its residues can form solids, and its carbon graphite, with no barrier": [0.016, 0.027, 1.5, 25, 250, 1800, 8900], "C left in broken ligands by its first dose": [16, 15, 12, 12, 11, 11, 12], "at_400_°C_where_the_cycles_give_no_growth": {"left_on_each_nm2": {"Si*": 17, "C2*": 5.9, "C*": 0.52}, "most_limiting_step": "C2H2* → C2H2(g), in the dose and purge of SiH4. Its barrier on the bare face is 3.15 eV. Made ten times faster both ways, it raises the growth a few cycles later from 0.0053 to 0.065, the most of 16 tried that pile up no residue. Over the last 20 of 200 more cycles the mean growth is 0.45 with that haste, and 0.0043 without."}}, "optB88-vdW": {"outcomes": {"50 to 650 °C": "no growth of Rh, with solid Si favoured"}, "°C": [100, 150, 200, 250, 300, 350, 400], "Rh in a cycle": [0.0057, 0, 0, 0.0059, 0.0081, 0.011, 0.016], "Rh from the precursor alone, with no sink for its carbon": [0, 0, 0, 0.0062, 0.011, 0.013, 0.017], "Rh from the precursor alone, if its residues can form solids, and its carbon graphite, with no barrier": [0.0087, 0.78, 13, 170, 1400, 8500, 39000], "C left in broken ligands by its first dose": [15, 13, 12, 11, 11, 11, 11], "at_400_°C_where_the_cycles_give_no_growth": {"left_on_each_nm2": {"Si*": 16, "C2*": 5.3, "C*": 0.75}, "most_limiting_step": "C2H2* → C2H2(g), in the dose and purge of Rh(C2H4)2(acac). Its barrier on the bare face is 2.71 eV. Made ten times faster both ways, it raises the growth a few cycles later from 0.016 to 2.9, the most of 18 tried that pile up no residue. Over the last 20 of 200 more cycles the mean growth is 2.9 with that haste, and 0.016 without."}}, "RPBE": {"outcomes": {"50 to 100 °C": "no growth of Rh, with solid Rh3Si4 favoured", "125 to 650 °C": "no growth of Rh, with solid Si favoured"}, "°C": [100, 150, 200, 250, 300, 350, 400], "Rh in a cycle": [0, 0, 0, 0, 0, 0, 0], "Rh from the precursor alone, with no sink for its carbon": [0, 0, 0, 0, 0, 0, 0], "Rh from the precursor alone, if its residues can form solids, and its carbon graphite, with no barrier": [0, 0, 0, 0, 0, 0, 0], "C left in broken ligands by its first dose": [0, 0, 0, 0, 0, 0, 0], "at_400_°C_where_the_cycles_give_no_growth": {"left_on_each_nm2": {"Si*": 16}, "most_limiting_step": "Rh(C2H4)2(acac)* → Rh(C2H4)2* + acac*, in the dose and purge of Rh(C2H4)2(acac). Its barrier on the bare face is 0.38 eV. Made ten times faster both ways, it raises the growth a few cycles later from 4.2e-08 to 3.6e-07, the most of 19 tried that pile up no residue. Over the last 20 of 200 more cycles the mean growth is 3.6e-07 with that haste, and 4.2e-08 without."}}, "rev-vdW-DF2, if every adsorbate crowds every other": {"50 to 100 °C": "no growth of Rh, with solid RhSi favoured", "125 to 175 °C": "no growth of Rh, with solid C favoured", "200 to 650 °C": "no growth of Rh, with solid RhSi favoured"}}, "one_simulated_cycle": {"about": "Cycle 100 of rev-vdW-DF2's simulation at 400 °C, on each nm². Only the largest amounts are given.", "doses": [{"dose": "Rh(C2H4)2(acac)", "gases_given_off_less_taken_up": {"C2H4(g)": 0.0082, "CO(g)": 0.0066}, "left_after_its_purge": {"Si*": 17, "C2*": 5.4, "C*": 0.65}}, {"dose": "SiH4", "gases_given_off_less_taken_up": {}, "left_after_its_purge": {"Si*": 17, "C2*": 5.4, "C*": 0.65}}]}, "simulated_window_up_to_400_°C": {"rev-vdW-DF2": "none", "r²SCAN+rVV10": "none", "optB88-vdW": "none", "RPBE": "none", "agreement": "No functional has one.", "rev-vdW-DF2, if every adsorbate crowds every other": "none"}}